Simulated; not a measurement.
{"formula": "Cu2CdI2Br2", "space_group": "P2", "property": "refractive index and optical absorption", "method": {"name": "r²SCAN+rVV10 by independent particles, moved to HSE06's gap, without excitons, local fields, phonons or spin–orbit coupling", "program": "dft", "known_error": "In our tests on 54 crystals with direct gaps over 1.2 eV, it missed the refractive index measured below the gap by 3% on average, while Abbe numbers were about a quarter too high, and absorption near the edge was often only half the measured."}, "notes": ["The onsets share the error of HSE06's gap. In our tests on 80 compounds of Cu or Ag, HSE06 missed the measured gap by 0.35 eV on average, and was usually too narrow.", "The remaining notes are on the crystal's structure and ground state.", "r²SCAN binds monovalent Cu in halides too weakly against divalent Cu and the metal, by 0.3 to 0.5 eV for each Cu atom in our tests against measurement. So it makes the real CuCl, CuBr and CuI unstable, and halides with less Cu too stable.", "r²SCAN+rVV10 puts Cu's and Ag's filled d levels too high, so such a compound's gap is typically 1 to 2 eV too narrow, and can close."], "caution": "Some of these results are doubtful; see the notes after them.", "values": {"refractive_index_at_long_wavelengths": 2.13, "electronic_permittivity": 4.52, "refractive_index_at_589_nm": 2.25, "refractive_index_at_589_nm_by_polarisation": {"at 46° from a": 2.23, "along b": 2.23, "at 44° from c": 2.29}, "birefringence_at_long_wavelengths": 0.047, "birefringence_at_589_nm": 0.063, "abbe_number": null, "onset_of_direct_absorption_at_1_per_μm_eV": 2.4, "onset_above_band_gap_eV": 0.06, "onset_of_direct_absorption_at_10_per_μm_eV": 3.58, "direct_absorption_at_589_nm_per_μm": 0, "efficiency_of_an_ideal_solar_cell_0.5_μm_thick_by_direct_absorption_percent": 13.9}, "structure": {"cell": {"a": 5.931, "b": 5.744, "c": 6.045, "beta": 91.93}, "sites": [["Cu", "1a", 0, 0, 0], ["Cu", "1c", 0.5, 0.5063, 0], ["Cd", "1b", 0, 0.5134, 0.5], ["I", "2e", 0.2765, 0.232, 0.2501], ["Br", "2e", 0.2552, 0.7669, 0.7726]], "relaxed_in": "r²SCAN+rVV10", "starting_structure": "a calculated one from the Open Quantum Materials Database"}, "ground_state": {"method": "r²SCAN+rVV10", "program": "dft", "energy_above_hull_meV_per_atom": 78, "magnetic_order": "none"}, "notes_on_the_results": {"notes": ["Every transition is moved up by 1.03 eV, which makes the least direct gap 2.35 eV, as in HSE06. That is also its band gap.", "The transition across r²SCAN+rVV10's least direct gap, at Γ, is allowed: its Kane energy 2|p|²/m is 1.41 eV, as a mean over polarisations. That is summed over the 2 transitions within about 0.03 eV of the lowest.", "The polarisations' onsets lie close together: their spread, from where one reaches 1 per μm to where all do, is 0.08 eV.", "Up to 9 eV, the mean ε₂, smoothed by 0.1 eV, has a peak of 7.9 at 8.7 eV.", "The mean index rises by 0.1283 from 656 to 486 nm, for an Abbe number of 9.7, which doesn't count, since the crystal absorbs at or near those wavelengths.", "Sunlight (AM1.5G) offers 8.2 mA/cm² above the band gap of 2.35 eV, of which a film 500 nm thick on a mirror, with no reflection at its front, absorbs 7.4. With only the radiative loss of a perfect absorber with that gap, a film's efficiency would be 13.9%.", "Spin–orbit coupling, which is left out, narrows the least direct gap by 0.14 eV, and may move the onsets by as much."]}, "run_times": {"this_property": ["HSE06 single point with band energies (7 atoms, 90 k-points, bands at 6 k-points): 37 s on 16 vCPUs (Intel Xeon).", "r²SCAN+rVV10 single point with independent-particle optics (7 atoms, 90 k-points, 90 bands, k·p interpolation between the k-points): 27 s on 4 vCPUs (AMD EPYC).", "r²SCAN+rVV10 single point with independent-particle optics (7 atoms, 90 k-points, 1 k-point for the optics, 12 empty bands): 64 s on 4 vCPUs (Intel Xeon).", "Together these used 16 vCPU-minutes."]}}